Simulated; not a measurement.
{"formula": "Th4GeTe4", "space_group": "C2/m", "property": "orbital make-up of the electronic states", "method": {"name": "r²SCAN+rVV10, with Löwdin's projections of the states", "program": "our DFT code", "known_error": "In our tests on 61 crystals, our DFT code and VASP agreed within 0.05 eV on a centre and 1 point on a share nine times in ten, but another choice of orbitals often changes a share by 10 to 60% of itself, and typically moves a centre by 0.1 eV, or by 0.3 for an early metal's d and 0.7 for a metal's p."}, "notes": ["Our DFT code projects the states on free atoms' orbitals, made orthogonal by Löwdin's method, and our own script averages over energy, so counts and shares are approximate.", "A shell's centre is the mean energy of the middle 80% of its filled states, over all its element's atoms, and its marks are the means around their 10% and 90% points. Its count includes its share of the bonds, so a formally empty shell has one too.", "Energies are from the Fermi level, and states are counted down to −12 eV, or −17 for Th 6d, Ge 4s, Ge 4p, Te 5s and Te 5p. A shell may have gaps between its marks, so its centre is a mean and needn't be a level. Weight in a distant band can pull a mark far out, and the centre too.", "Densities of states are of both spins, and are converged to about 5%, except beside narrow peaks and in dips. Those at the Fermi level are averaged over about 0.1 eV, so beside a steep edge they take in its tail.", "The rest of the states lies in shells that aren't named, such as most elements' outer s, or in no orbital, as between the atoms. Most metals' empty p shells aren't projected on, so their neighbours' counts and shares take in part of that weight.", "The d shell of Th is wide enough to take in part of the neighbours' states, so its weight in the filled states and at the Fermi level can be too high.", "The f shell of Th is empty in the free atom, so its count is mixed in from other states, and its weight in the filled states and at the Fermi level depends much on the projection.", "These states are calculated without spin–orbit coupling, which would split Te 5p, Th 5f and Th 6d."], "structure": {"cell": {"a": 14.54, "b": 4.372, "c": 10.831, "beta": 120.17}, "sites": [["Th", "4i", 0.1887, 0, 0.2831], ["Th", "4i", 0.4081, 0, 0.0871], ["Ge", "2a", 0, 0, 0], ["Te", "4i", 0.1845, 0, 0.7848], ["Te", "4i", 0.4006, 0, 0.5913]], "relaxed_in": "r²SCAN+rVV10", "starting_structure": "a calculated one from the Alexandria database"}, "values": {"filled_shells": {"Th 6d": {"electrons_per_atom": 2.8, "centre_eV": null, "lower_mark_eV": null, "upper_mark_eV": -0.4}, "Th 5f": {"electrons_per_atom": 0.5, "centre_eV": -1.99, "lower_mark_eV": -4.6, "upper_mark_eV": -0.2}, "Ge 4s": {"electrons_per_atom": 1.2, "centre_eV": -8.38, "lower_mark_eV": -8.5, "upper_mark_eV": -7.2}, "Ge 4p": {"electrons_per_atom": 2.8, "centre_eV": -2.18, "lower_mark_eV": -3.7, "upper_mark_eV": -1.8}, "Te 5s": {"electrons_per_atom": 1.6, "centre_eV": -11.75, "lower_mark_eV": -12.2, "upper_mark_eV": -10.6}, "Te 5p": {"electrons_per_atom": 4.3, "centre_eV": -3.46, "lower_mark_eV": -4.7, "upper_mark_eV": -2.2}}, "states_at_the_fermi_level_per_eV_per_atom": 0.43, "mean_states_per_eV_per_atom_in_ranges_from_the_fermi_level": {"−1.5 to 0 eV": 0.3, "−0.3 to 0 eV": 0.46, "0 to 0.3 eV": 0.42, "0 to 1.5 eV": 1.3}, "shares_at_the_fermi_level_percent": {"Th 6d": 62, "Th 5f": 25, "Te 5p": 6, "Ge 4p": 1, "the rest": 4}, "states_at_the_fermi_level_per_eV_per_atom_of_its_element": {"Th 6d": 0.59, "Th 5f": 0.24, "Ge 4s": 0.002, "Ge 4p": 0.054, "Te 5s": 0.003, "Te 5p": 0.062}}, "ground_state": {"method": "r²SCAN+rVV10", "program": "our DFT code", "energy_above_hull_meV_per_atom": 4, "magnetic_order": "none"}, "notes_on_the_results": {"notes": ["Part of Th 6d lies far down, among the s bands, which pull its lower mark down to −8.1 eV, and can pull its centre too, which comes out at −2.87 eV, so neither is given as a value.", "Within 1.5 eV of the Fermi level the density of states, per eV and atom and averaged over about 0.1 eV, is highest (3.93) at the upper end of that range. Unaveraged, it is under 0.002, as in a gap or a very light band, from about −1.73 to −1.48 eV."]}, "run_times": {"this_property": ["Our DFT code, r²SCAN+rVV10 single point with density of states (9 atoms, 9×9×9 k-mesh, 16×16×16 k-mesh for the density of states): 5.1 min on 16 vCPUs (Intel Xeon)."]}}